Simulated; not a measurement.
{"formula": "SmTaO4", "space_group": "C2/c", "property": "orbital make-up of the electronic states", "method": {"name": "r²SCAN, with Löwdin's projections of the states", "program": "our DFT code", "known_error": "In our tests on 61 crystals, our DFT code and VASP agreed within 0.05 eV on a centre and 1 point on a share nine times in ten, but another choice of orbitals often changes a share by 10 to 60% of itself, and typically moves a centre by 0.1 eV, or by 0.3 for an early metal's d and 0.7 for a metal's p."}, "notes": ["Our DFT code projects the states on free atoms' orbitals, made orthogonal by Löwdin's method, and our own script averages over energy, so counts and shares are approximate.", "A shell's centre is the mean energy of the middle 80% of its filled states, over all its element's atoms, and its marks are the means around their 10% and 90% points. Its count includes its share of the bonds, so a formally empty shell has one too.", "What a shell has below the lowest energy that is counted, as in the 2s bands of N, O and F, is left out, so its count can be short.", "Energies are from the valence-band top, and states are counted down to −12 eV. A shell may have gaps between its marks, so its centre is a mean and needn't be a level. Weight in a distant band can pull a mark far out, and the centre too.", "The shares of the highest filled and the lowest empty state are means over any states that are degenerate with them. Those within 0.3 eV can differ, since a flatter band nearby can outweigh that state.", "The rest of the states lies in shells that aren't named, such as most elements' outer s, or in no orbital, as between the atoms. Most metals' empty p shells aren't projected on, so their neighbours' counts and shares take in part of that weight.", "The d shell of Sm is wide enough to take in part of the neighbours' states, so its weight in the filled states can be too high.", "These states are calculated without spin–orbit coupling, which would split Ta 5d.", "The remaining notes are on the crystal's structure and ground state.", "Sm is calculated as trivalent, with its 4f electrons held in the core, so their moment and levels are left out. Its PAW file is pslibrary's, regenerated with an added f projector that was set by agreement with VASP.", "Sm's empty 4f level may really lie below the conduction band, and narrow the gap.", "The gap in r²SCAN is usually too narrow, unless a real 4f level lies inside it.", "The ground state's values with spin–orbit coupling are our DFT code's without it, plus the changes that VASP finds in r²SCAN, since our DFT code can't add it with our PAW files that hold 4f electrons in the core."], "values": {"filled_shells": {"Sm 5d": {"electrons_per_atom": 1.1, "centre_eV": -2.8, "lower_mark_eV": -4.3, "upper_mark_eV": -1.0}, "Ta 5d": {"electrons_per_atom": 2.4, "centre_eV": -3.35, "lower_mark_eV": -4.3, "upper_mark_eV": -1.7}, "O 2p": {"electrons_per_atom": 4.9, "centre_eV": -2.07, "lower_mark_eV": -4.0, "upper_mark_eV": -0.5}}, "shares_within_0.3_eV_of_the_valence_band_top_percent": {"O 2p": 96, "Sm 5d": 1, "Ta 5d": 1, "the rest": 2}, "shares_within_0.3_eV_of_the_conduction_band_bottom_percent": {"Ta 5d": 66, "Sm 5d": 17, "O 2p": 13, "the rest": 4}, "shares_of_the_highest_filled_state_percent": {"O 2p": 98, "the rest": 2}, "shares_of_the_lowest_empty_state_percent": {"Ta 5d": 65, "Sm 5d": 25, "O 2p": 5, "the rest": 4}}, "structure": {"cell": {"a": 7.098, "b": 11.162, "c": 5.106, "beta": 130.27}, "sites": [["Sm", "4e", 0, 0.1315, 0.25], ["Ta", "4e", 0, 0.6004, 0.25], ["O", "8f", 0.1527, 0.2924, 0.6601], ["O", "8f", 0.2384, 0.4685, 0.2042]], "relaxed_in": "r²SCAN", "starting_structure": "a calculated one from the Materials Project"}, "ground_state": {"method": "r²SCAN", "program": "our DFT code", "energy_above_hull_meV_per_atom": 0, "magnetic_order_without_4f_moments": "none"}, "run_times": {"this_property": ["Our DFT code, r²SCAN single point with density of states (12 atoms, 6×6×6 k-mesh, 12×12×12 k-mesh for the density of states): 35 s on 16 vCPUs (AMD EPYC)."]}}